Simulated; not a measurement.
{"formula": "CsAuTl", "space_group": "P2_1/c", "property": "band gap", "method": {"name": "HSE06, without phonons or spin–orbit coupling", "program": "dft", "known_error": "In our tests HSE06 closed several narrow gaps, of up to 0.3 eV, and an optical one of 0.75 eV. A zero can also be false where the real crystal has a lower symmetry."}, "structure": {"cell": {"a": 6.859, "b": 7.756, "c": 9.334, "beta": 114.59}, "sites": [["Cs", "4e", 0.1914, 0.1105, 0.3956], ["Au", "4e", 0.3994, 0.6501, 0.2829], ["Tl", "4e", 0.2781, 0.597, 0.5433]], "relaxed_in": "r²SCAN", "starting_structure": "a calculated one from the Alexandria database"}, "values": {"band_gap_eV": 0.0, "band_gap_with_spin_orbit_eV": null}, "ground_state": {"method": "r²SCAN", "program": "dft", "energy_above_hull_meV_per_atom": 42, "band_gap_eV": 0.0, "band_gap_with_spin_orbit_eV": 0.0, "magnetic_order": "none"}, "notes_on_the_results": {"notes": ["HSE06 with spin–orbit coupling wasn't run, since so plain a metal would have no gap with it either."]}, "run_times": {"this_property": ["HSE06 single point with band energies (12 atoms, 36 k-points, bands at 15 k-points): 43 s on 32 vCPUs (Intel Xeon)."]}}